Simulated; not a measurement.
{"series": "Ions by the loss of CO from M(CO)2, in the gas", "what_changes": "the central atom, M", "about": "These values are gathered from the members' own records, and the series may have further members that aren't given here. A pair of members is compared in the methods that have both. The methods disagree on it if two put it in opposite orders, each by more than any stated margin, and it's otherwise too close to tell if one is within that margin. Signs are counted likewise. A percentage is null where the mean size is within the margin. Agreement between methods doesn't show that they're right.", "quantities": [{"quantity": "the threshold at 0 K of dissociative ionisation, in eV", "methods_and_checks": ["A threshold is the least energy that an electron has to bring for the parts at rest, with no barrier or resonance calculated, and a negative one means that the step gives out energy. Single points in PySCF, in a triple-zeta basis with diffuse functions (quadruple zeta for CCSD(T)), on ωB97X-D3(BJ) structures, with a shared spin–orbit shift and, unless the value is vertical, zero-point energy. A member may never have been made. Each ion has the lowest form that any start reached. Other isomers weren't searched for, and may lie lower. The check that follows covers only the members that are marked as within it. On 16 measured thresholds of dissociative ionisation (of halomethanes, three hydrides and three carbonyls), ωB97M-V is off by a mean of 0.25 eV (2.1%), which passes the limit of 3% that was set beforehand, as do its trends."], "members": [{"member": "e⁻ + Mo(CO)2 → Mo(CO)⁺ + CO + 2 e⁻", "note": "CCSD(T) is unsure, since its triples move it by 0.85 eV for this value. The singlet of Mo(CO)2 lies too close to its triplet to be sure of its spin.", "ωB97M-V": 7.72, "PBE0-D3(BJ)": 8.34, "r²SCAN-D4": 8.65, "B2GP-PLYP-D3(BJ)": 8.38, "CCSD(T)": 8.02}, {"member": "e⁻ + Mn(CO)2 → Mn(CO)⁺ + CO + 2 e⁻", "note": "CCSD(T) is unsure, since its triples move it by 1.10 eV for this value. In the reference determinant of CCSD(T), Mn(CO)2 is a mixture of spins (⟨S²⟩ is 4.17, against 3.75 for a pure quartet), which makes CCSD(T) and B2GP-PLYP-D3(BJ) less sure.", "ωB97M-V": 7.13, "PBE0-D3(BJ)": 7.69, "r²SCAN-D4": 8.51, "B2GP-PLYP-D3(BJ)": 7.35, "CCSD(T)": 7.12}, {"member": "e⁻ + Fe(CO)2 → Fe(CO)⁺ + CO + 2 e⁻", "note": "ωB97M-V is 0.59 eV from CCSD(T) for this value, so the main value is unsure. CCSD(T) is unsure, since its triples move it by 0.94 eV for this value. Its own record has more doubts.", "ωB97M-V": 7.75, "PBE0-D3(BJ)": 8.15, "r²SCAN-D4": 8.6, "B2GP-PLYP-D3(BJ)": 8.51, "CCSD(T)": 8.35}, {"member": "e⁻ + Ru(CO)2 → Ru(CO)⁺ + CO + 2 e⁻", "note": "ωB97M-V is 0.51 eV from CCSD(T) for this value, so the main value is unsure. CCSD(T) is unsure, since its triples move it by 0.88 eV for this value.", "ωB97M-V": 8.92, "PBE0-D3(BJ)": 9.44, "r²SCAN-D4": 9.86, "B2GP-PLYP-D3(BJ)": 9.77, "CCSD(T)": 9.43}, {"member": "e⁻ + Co(CO)2 → Co(CO)⁺ + CO + 2 e⁻", "note": "ωB97M-V is 0.67 eV from CCSD(T) for this value, so the main value is unsure. CCSD(T) is unsure, since its triples move it by 1.09 eV for this value. Its own record has more doubts.", "ωB97M-V": 8.21, "PBE0-D3(BJ)": 8.61, "r²SCAN-D4": 9.32, "B2GP-PLYP-D3(BJ)": 9.48, "CCSD(T)": 8.88}, {"member": "e⁻ + Rh(CO)2 → Rh(CO)⁺ + CO + 2 e⁻", "note": "ωB97M-V is 0.42 eV from CCSD(T) for this value, so the main value is unsure. CCSD(T) is unsure, since its triples move it by 0.74 eV for this value.", "ωB97M-V": 8.92, "PBE0-D3(BJ)": 9.45, "r²SCAN-D4": 9.87, "B2GP-PLYP-D3(BJ)": 9.58, "CCSD(T)": 9.34}, {"member": "e⁻ + Ir(CO)2 → Ir(CO)⁺ + CO + 2 e⁻", "ωB97M-V": 10.38, "PBE0-D3(BJ)": 10.75, "r²SCAN-D4": 10.99, "B2GP-PLYP-D3(BJ)": 10.85, "CCSD(T)": 10.6}, {"member": "e⁻ + Ni(CO)2 → Ni(CO)⁺ + CO + 2 e⁻", "note": "ωB97M-V is 0.83 eV from CCSD(T) for this value, so the main value is unsure. CCSD(T) is unsure, since its triples move it by 1.38 eV for this value.", "ωB97M-V": 8.81, "PBE0-D3(BJ)": 9.27, "r²SCAN-D4": 10.33, "B2GP-PLYP-D3(BJ)": 10.74, "CCSD(T)": 9.64}, {"member": "e⁻ + Pd(CO)2 → Pd(CO)⁺ + CO + 2 e⁻", "note": "ωB97M-V is 0.40 eV from CCSD(T) for this value, so the main value is unsure.", "ωB97M-V": 9.6, "PBE0-D3(BJ)": 10.02, "r²SCAN-D4": 10.43, "B2GP-PLYP-D3(BJ)": 10.21, "CCSD(T)": 10.0}, {"member": "e⁻ + Pt(CO)2 → Pt(CO)⁺ + CO + 2 e⁻", "note": "ωB97M-V is 0.44 eV from CCSD(T) for this value, so the main value is unsure.", "ωB97M-V": 10.85, "PBE0-D3(BJ)": 11.36, "r²SCAN-D4": 11.75, "B2GP-PLYP-D3(BJ)": 11.49, "CCSD(T)": 11.29}, {"member": "e⁻ + Cu(CO)2 → Cu(CO)⁺ + CO + 2 e⁻", "ωB97M-V": 7.43, "PBE0-D3(BJ)": 8.03, "r²SCAN-D4": 8.67, "B2GP-PLYP-D3(BJ)": 7.8, "CCSD(T)": 7.65}], "agreement": {"margin": 0.05, "all methods": {"on_each_member's_sign": {"agree": 11, "disagree": 0}, "on_each_pair's_order": {"agree": 48, "disagree": 5, "too_close_to_tell": 2}}, "PBE0-D3(BJ) against ωB97M-V": {"on_each_member's_sign": {"agree": 11, "disagree": 0}, "on_each_pair's_order": {"agree": 53, "disagree": 0, "too_close_to_tell": 2}, "mean_difference": 0.49, "mean_absolute_difference_as_percent_of_the_mean_size": 5.6, "mean_absolute_difference_in_changes_between_members_as_percent_of_their_mean_size": 7.2}, "r²SCAN-D4 against ωB97M-V": {"on_each_member's_sign": {"agree": 11, "disagree": 0}, "on_each_pair's_order": {"agree": 49, "disagree": 3, "too_close_to_tell": 3}, "mean_difference": 1.02, "mean_absolute_difference_as_percent_of_the_mean_size": 11.8, "mean_absolute_difference_in_changes_between_members_as_percent_of_their_mean_size": 21.4}, "B2GP-PLYP-D3(BJ) against ωB97M-V": {"on_each_member's_sign": {"agree": 11, "disagree": 0}, "on_each_pair's_order": {"agree": 50, "disagree": 3, "too_close_to_tell": 2}, "mean_difference": 0.767, "mean_absolute_difference_as_percent_of_the_mean_size": 8.8, "mean_absolute_difference_in_changes_between_members_as_percent_of_their_mean_size": 34.8}, "CCSD(T) against ωB97M-V": {"on_each_member's_sign": {"agree": 11, "disagree": 0}, "on_each_pair's_order": {"agree": 51, "disagree": 2, "too_close_to_tell": 2}, "mean_difference": 0.418, "mean_absolute_difference_as_percent_of_the_mean_size": 4.8, "mean_absolute_difference_in_changes_between_members_as_percent_of_their_mean_size": 19.4}}}, {"quantity": "the threshold at 0 K of dissociative attachment, with the electron on what remains, in eV", "methods_and_checks": ["A threshold is the least energy that an electron has to bring for the parts at rest, with no barrier or resonance calculated, and a negative one means that the step gives out energy. Single points in PySCF, in a triple-zeta basis with diffuse functions (quadruple zeta for CCSD(T)), on ωB97X-D3(BJ) structures, with a shared spin–orbit shift and, unless the value is vertical, zero-point energy. A member may never have been made. Each ion has the lowest form that any start reached. Other isomers weren't searched for, and may lie lower. Thresholds of attachment aren't checked against measurements."], "members": [{"member": "e⁻ + Mo(CO)2 → Mo(CO)⁻ + CO", "note": "The methods disagree on the spin of Mo(CO)⁻: the doublet is lower in B2GP-PLYP-D3(BJ), by up to 0.11 eV. The relaxed Mo(CO)⁻ is taken as the quartet in every method. The singlet of Mo(CO)2 lies too close to its triplet to be sure of its spin. Its own record has more doubts.", "ωB97M-V": 0.72, "PBE0-D3(BJ)": 1.13, "r²SCAN-D4": 1.25, "B2GP-PLYP-D3(BJ)": 1.38, "CCSD(T)": 0.71}, {"member": "e⁻ + Mn(CO)2 → Mn(CO)⁻ (rearranged) + CO", "note": "Mn(CO)⁻ has 1 new Mn–C contact at a bonding distance (2.06 Å). So this value isn't comparable with an intact ion's. CCSD(T) is unsure, since its triples move it by 0.79 eV for this value. In the reference determinant of CCSD(T), Mn(CO)2 is a mixture of spins (⟨S²⟩ is 4.17, against 3.75 for a pure quartet), which makes CCSD(T) and B2GP-PLYP-D3(BJ) less sure. Its own record has more doubts.", "ωB97M-V": -0.14, "PBE0-D3(BJ)": 0.53, "r²SCAN-D4": 1.12, "B2GP-PLYP-D3(BJ)": 0.51, "CCSD(T)": 0.06}, {"member": "e⁻ + Fe(CO)2 → Fe(CO)⁻ + CO", "note": "In the reference determinant of CCSD(T), Fe(CO)2 is a mixture of spins (⟨S²⟩ is 2.26, against 2.00 for a pure triplet), which makes CCSD(T) and B2GP-PLYP-D3(BJ) less sure. In ωB97M-V, Fe(CO)⁻ is a mixture of spins (⟨S²⟩ is 4.17, against 3.75 for a pure quartet), and no energy is corrected for that.", "ωB97M-V": 0.48, "PBE0-D3(BJ)": 0.6, "r²SCAN-D4": 0.64, "B2GP-PLYP-D3(BJ)": 1.18, "CCSD(T)": 0.45}, {"member": "e⁻ + Ru(CO)2 → Ru(CO)⁻ + CO", "note": "In the reference determinant of CCSD(T), Ru(CO)⁻ is a mixture of spins (⟨S²⟩ is 1.14, against 0.75 for a pure doublet), which makes CCSD(T) and B2GP-PLYP-D3(BJ) less sure.", "ωB97M-V": 0.61, "PBE0-D3(BJ)": 0.82, "r²SCAN-D4": 0.86, "B2GP-PLYP-D3(BJ)": 1.01, "CCSD(T)": 0.57}, {"member": "e⁻ + Co(CO)2 → Co(CO)⁻ + CO", "note": "The double hybrid lies 0.97 eV outside the other functionals' range for this value. Either side may be wrong, as where one determinant describes a species badly. In the reference determinant of B2GP-PLYP-D3(BJ), Co(CO)2 is a mixture of spins (⟨S²⟩ is 0.92, against 0.75 for a pure doublet), which makes B2GP-PLYP-D3(BJ) less sure. Its own record has more doubts.", "ωB97M-V": 0.98, "PBE0-D3(BJ)": 1.01, "r²SCAN-D4": 1.05, "B2GP-PLYP-D3(BJ)": 2.02, "CCSD(T)": 0.97}, {"member": "e⁻ + Rh(CO)2 → Rh(CO)⁻ + CO", "note": "ωB97M-V is 0.37 eV from CCSD(T) for this value, so the main value is unsure.", "ωB97M-V": 0.38, "PBE0-D3(BJ)": 0.49, "r²SCAN-D4": 0.51, "B2GP-PLYP-D3(BJ)": 0.02, "CCSD(T)": 0.02}, {"member": "e⁻ + Ir(CO)2 → Ir(CO)⁻ + CO", "note": "ωB97M-V is 0.59 eV from CCSD(T) for this value, so the main value is unsure. The spin–orbit shift, which is only rough for a transition metal's ions, is 0.36 eV for this value.", "ωB97M-V": 1.07, "PBE0-D3(BJ)": 1.0, "r²SCAN-D4": 0.98, "B2GP-PLYP-D3(BJ)": 0.61, "CCSD(T)": 0.48}, {"member": "e⁻ + Ni(CO)2 → Ni(CO)⁻ + CO", "ωB97M-V": 1.32, "PBE0-D3(BJ)": 1.33, "r²SCAN-D4": 1.43, "B2GP-PLYP-D3(BJ)": 1.38, "CCSD(T)": 1.14}, {"member": "e⁻ + Pd(CO)2 → Pd(CO)⁻ + CO", "ωB97M-V": 1.0, "PBE0-D3(BJ)": 0.97, "r²SCAN-D4": 0.97, "B2GP-PLYP-D3(BJ)": 0.98, "CCSD(T)": 0.86}, {"member": "e⁻ + Pt(CO)2 → Pt(CO)⁻ + CO", "ωB97M-V": 0.99, "PBE0-D3(BJ)": 1.05, "r²SCAN-D4": 1.02, "B2GP-PLYP-D3(BJ)": 0.95, "CCSD(T)": 0.8}, {"member": "e⁻ + Cu(CO)2 → Cu(CO)⁻ (as loosely held pieces) + CO", "note": "Cu(CO)⁻ has 1 stretched or broken Cu–C bond (3.70 Å). Without the long bond, its pieces are Cu (Hirshfeld charge -0.89) and CO (Hirshfeld charge -0.11). So this value isn't comparable with an intact ion's. The methods disagree on the spin of Cu(CO)⁻: the triplet is lower in r²SCAN-D4, by up to 0.06 eV. The relaxed Cu(CO)⁻ is taken as the singlet in every method.", "ωB97M-V": 0.18, "PBE0-D3(BJ)": 0.64, "r²SCAN-D4": 1.16, "B2GP-PLYP-D3(BJ)": 0.56, "CCSD(T)": 0.32}], "agreement": {"margin": 0.05, "all methods": {"on_each_member's_sign": {"agree": 9, "disagree": 1, "too_close_to_tell": 1}, "on_each_pair's_order": {"agree": 21, "disagree": 29, "too_close_to_tell": 5}}, "PBE0-D3(BJ) against ωB97M-V": {"on_each_member's_sign": {"agree": 10, "disagree": 1}, "on_each_pair's_order": {"agree": 42, "disagree": 5, "too_close_to_tell": 8}, "mean_difference": 0.18, "mean_absolute_difference_as_percent_of_the_mean_size": 27.7, "mean_absolute_difference_in_changes_between_members_as_percent_of_their_mean_size": 51.6}, "r²SCAN-D4 against ωB97M-V": {"on_each_member's_sign": {"agree": 10, "disagree": 1}, "on_each_pair's_order": {"agree": 30, "disagree": 19, "too_close_to_tell": 6}, "mean_difference": 0.309, "mean_absolute_difference_as_percent_of_the_mean_size": 46.3, "mean_absolute_difference_in_changes_between_members_as_percent_of_their_mean_size": 90.0}, "B2GP-PLYP-D3(BJ) against ωB97M-V": {"on_each_member's_sign": {"agree": 9, "disagree": 1, "too_close_to_tell": 1}, "on_each_pair's_order": {"agree": 33, "disagree": 15, "too_close_to_tell": 7}, "mean_difference": 0.274, "mean_absolute_difference_as_percent_of_the_mean_size": 60.6, "mean_absolute_difference_in_changes_between_members_as_percent_of_their_mean_size": 110.0}, "CCSD(T) against ωB97M-V": {"on_each_member's_sign": {"agree": 9, "disagree": 1, "too_close_to_tell": 1}, "on_each_pair's_order": {"agree": 44, "disagree": 6, "too_close_to_tell": 5}, "mean_difference": -0.11, "mean_absolute_difference_as_percent_of_the_mean_size": 24.0, "mean_absolute_difference_in_changes_between_members_as_percent_of_their_mean_size": 49.2}}}]}